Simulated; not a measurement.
{"formula": "C14H6S4", "space_group": "C2/c", "property": "effective masses", "method": {"name": "r²SCAN+rVV10 without spin–orbit coupling or phonons, as the bare bands' conductivity masses, averaged over each edge's carriers at 300 K", "program": "The DFT code and BoltzTraP2 26.3.1", "known_error": "We have no test on crystals of molecules or on bands as narrow as its electrons', whose masses depend strongly on the functional, and whose real carriers often hop as small polarons."}, "notes": ["A carrier's mass is the harmonic mean over directions.", "The distance to the next band is the least at one k-point, among the states within 0.1 eV of the edge.", "Values are capped at 50 mₑ. A heavier mass is only rough, and the interpolation's noise can make it far too light.", "Coordinates of k are in the reciprocal axes of the conventional cell.", "The remaining notes are on the crystal's structure and ground state.", "In a crystal of molecules, the gap in r²SCAN+rVV10 was typically 35 to 45% narrower than by G₀W₀ in our tests."], "values": {"electron_mass_mₑ": 3.8, "electron_masses_by_direction_mₑ": {"at 4° from [101]": 1.8, "at 8° from [10−1]": 6.3, "along b": 15}, "electron_density_of_states_mass_mₑ": 4.8, "effective_density_of_conduction_states_at_300_K_per_cm3": 2.7e+20, "conduction_bottom_at": "Γ", "distance_to_the_next_conduction_band_eV": 0.01, "hole_mass_mₑ": 2.4, "hole_masses_by_direction_mₑ": {"along b": 0.82, "along c": 36, "normal to the bc plane": "over 50"}, "hole_density_of_states_mass_mₑ": 5.6, "effective_density_of_valence_states_at_300_K_per_cm3": 3.3e+20, "valence_top_at": "zone-boundary point k = (0.5, 0.5, 0)", "distance_to_the_next_valence_band_eV": 0.0}, "structure": {"cell": {"a": 18.337, "b": 4.309, "c": 14.78, "beta": 95.96}, "sites": [["C", "8f", 0.0273, 0.0728, 0.4155], ["C", "8f", 0.0394, 0.1939, 0.0632], ["C", "8f", 0.0658, 0.1188, 0.9785], ["C", "8f", 0.09, 0.3937, 0.1143], ["C", "8f", 0.1516, 0.4693, 0.0719], ["C", "8f", 0.1768, 0.2648, 0.7059], ["C", "8f", 0.2013, 0.3328, 0.6237], ["H", "8f", 0.0481, 0.1292, 0.3514], ["H", "8f", 0.2031, 0.1196, 0.7592], ["H", "8f", 0.2521, 0.2442, 0.6026], ["S", "8f", 0.094, 0.4372, 0.7199], ["S", "8f", 0.1506, 0.2921, 0.9662]], "relaxed_in": "r²SCAN+rVV10", "starting_structure": "a measured one from the Crystallography Open Database"}, "ground_state": {"method": "r²SCAN+rVV10", "program": "dft", "energy_above_hull_meV_per_atom": 196, "magnetic_order": "none"}, "notes_on_the_results": {"notes": ["Holes, whose edge lies at the zone-boundary point k = (0.5, 0.5, 0): 0.82 mₑ along b, 36.3 along c and 540 normal to the bc plane, with a harmonic mean of 2.39. Their density-of-states mass, with all bands and valleys, is 5.63 mₑ. At the edge's own wavevector, the next band lies 0.04 eV lower. Among the states within 0.1 eV of the edge, that vertical distance falls to zero."]}, "run_times": {"this_property": ["r²SCAN+rVV10 single point with band energies, 6 runs (48 atoms, 20 k-points): from 11 s (bands at 19 k-points) to 71 s (bands at 320 k-points) on 16 vCPUs (AMD EPYC), summing to 3.9 min.", "BoltzTraP2, band interpolation and Boltzmann transport (48 atoms, 4 bands, 477 irreducible k-points): 20 s on 4 vCPUs (AMD EPYC).", "Together these used 64 vCPU-minutes."]}}